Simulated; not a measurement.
{"formula": "K2LiCuF6", "space_group": "Fm-3m", "property": "band gap", "method": {"name": "HSE06, without phonons or spin–orbit coupling", "program": "dft", "known_error": "In our tests on 44 magnetic insulators of 3d metals, HSE06 missed the measured gap, mostly an edge of absorption, by 0.7 eV on average, and was usually too wide."}, "notes": ["Whether the gap is direct is judged in the zone of the magnetic cell, which is twice as large as the crystal's primitive cell and folds its bands.", "Excitations within a partly filled d shell can absorb light far below this gap.", "The remaining notes are on the crystal's structure and ground state.", "r²SCAN can choose the wrong magnetic order, or give one to a crystal that really has none."], "structure": {"cell": {"a": 7.899}, "sites": [["K", "8c", 0.25, 0.25, 0.25], ["Li", "4a", 0, 0, 0], ["Cu", "4b", 0.5, 0.5, 0.5], ["F", "24e", 0.2599, 0, 0]], "relaxed_in": "r²SCAN", "starting_structure": "a calculated one from the Materials Project"}, "values": {"band_gap_eV": 3.96, "gap_type": "indirect", "least_direct_gap_eV": 4.03}, "ground_state": {"method": "r²SCAN", "program": "dft", "energy_above_hull_meV_per_atom": 0, "band_gap_eV": 1.96, "magnetic_order": "antiferromagnetic"}, "run_times": {"this_property": ["HSE06 single point with band energies (20 atoms, 32 k-points, bands at 2 k-points, spin-polarised): 25 s on 16 vCPUs (AMD EPYC)."]}}